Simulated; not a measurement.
{"formula": "C13H7ClN2O2", "space_group": "P-1", "property": "orbital make-up of the electronic states", "method": {"name": "r²SCAN+rVV10, with Löwdin's projections of the states", "program": "our DFT code", "known_error": "In our tests on 61 crystals, our DFT code and VASP agreed within 0.05 eV on a centre and 1 point on a share nine times in ten, but another choice of orbitals often changes a share by 10 to 60% of itself, and typically moves a centre by 0.1 eV, or by 0.3 for an early metal's d and 0.7 for a metal's p."}, "notes": ["Our DFT code projects the states on free atoms' orbitals, made orthogonal by Löwdin's method, and our own script averages over energy, so counts and shares are approximate.", "A shell's centre is the mean energy of the middle 80% of its filled states, over all its element's atoms, and its marks are the means around their 10% and 90% points. Its count includes its share of the bonds, so a formally empty shell has one too.", "Energies are from the valence-band top, and states are counted down to −12 eV. A shell may have gaps between its marks, so its centre is a mean and needn't be a level. Weight in a distant band can pull a mark far out, and the centre too.", "The shares of the highest filled and the lowest empty state are means over any states that are degenerate with them. Those within 0.3 eV can differ, since a flatter band nearby can outweigh that state.", "The rest of the states lies in shells that aren't named, such as most elements' outer s, or in no orbital, as between the atoms.", "The remaining notes are on the crystal's structure and ground state.", "In a crystal of molecules, the gap in r²SCAN+rVV10 was typically 35 to 45% narrower than by G₀W₀ in our tests."], "caution": "Some of these results are doubtful; see the notes after them.", "values": {"filled_shells": {"C 2p": {"electrons_per_atom": 2.7, "centre_eV": -5.04, "lower_mark_eV": -9.9, "upper_mark_eV": -1.0}, "H 1s": {"electrons_per_atom": 0.7, "centre_eV": -5.78, "lower_mark_eV": -10.1, "upper_mark_eV": -3.1}, "O 2p": {"electrons_per_atom": 4.6, "centre_eV": -3.49, "lower_mark_eV": -6.7, "upper_mark_eV": -0.8}, "N 2p": {"electrons_per_atom": 3.6, "centre_eV": -4.64, "lower_mark_eV": -10.8, "upper_mark_eV": -0.6}, "Cl 3p": {"electrons_per_atom": 5.1, "centre_eV": -3.16, "lower_mark_eV": -6.5, "upper_mark_eV": -1.2}}, "shares_within_0.3_eV_of_the_valence_band_top_percent": {"C 2p": 63, "Cl 3p": 16, "N 2p": 14, "O 2p": 5, "the rest": 1}, "shares_within_0.3_eV_of_the_conduction_band_bottom_percent": {"C 2p": 70, "O 2p": 27, "the rest": 2}, "shares_of_the_highest_filled_state_percent": {"C 2p": 63, "Cl 3p": 18, "N 2p": 12, "O 2p": 5, "the rest": 1}, "shares_of_the_lowest_empty_state_percent": {"C 2p": 70, "O 2p": 26, "H 1s": 1, "the rest": 3}}, "structure": {"cell": {"a": 7.135, "b": 7.916, "c": 10.106, "alpha": 101.6, "beta": 98.23, "gamma": 107.25}, "sites": [["C", "2i", 0.1224, 0.2971, 0.475], ["C", "2i", 0.2331, 0.8665, 0.9127], ["C", "2i", 0.2381, 0.0238, 0.0067], ["C", "2i", 0.2353, 0.7101, 0.9556], ["C", "2i", 0.2425, 0.375, 0.6073], ["C", "2i", 0.2447, 0.0304, 0.1466], ["C", "2i", 0.2449, 0.7186, 0.0942], ["C", "2i", 0.2468, 0.5645, 0.4141], ["C", "2i", 0.2501, 0.8757, 0.1882], ["C", "2i", 0.2489, 0.5769, 0.1684], ["C", "2i", 0.2566, 0.84, 0.3263], ["C", "2i", 0.3671, 0.5566, 0.6437], ["C", "2i", 0.3706, 0.6545, 0.5445], ["H", "2i", 0.0231, 0.1559, 0.4457], ["H", "2i", 0.2231, 0.8637, 0.8042], ["H", "2i", 0.2338, 0.1438, 0.9722], ["H", "2i", 0.2268, 0.5852, 0.8835], ["H", "2i", 0.2404, 0.1511, 0.2173], ["H", "2i", 0.464, 0.6174, 0.7456], ["H", "2i", 0.47, 0.7944, 0.5655], ["O", "2i", 0.2664, 0.9422, 0.4357], ["O", "2i", 0.2578, 0.4265, 0.125], ["N", "2i", 0.1236, 0.392, 0.3801], ["N", "2i", 0.2481, 0.6558, 0.3076], ["Cl", "2i", 0.2384, 0.2446, 0.7264]], "relaxed_in": "r²SCAN+rVV10", "starting_structure": "a measured one from the Crystallography Open Database"}, "ground_state": {"method": "r²SCAN+rVV10", "program": "our DFT code", "energy_above_hull_meV_per_atom": 290, "magnetic_order": "none"}, "notes_on_the_results": {"notes": ["What a shell has below the lowest energy that is counted, as in the 2s bands of N, O and F, is left out, so its count can be short. That limit may run through a band here, so the marks and centres of H 1s and N 2p may depend on it.", "The remaining notes are on the crystal's structure and ground state.", "Its volume ends 7% smaller than in the measured structure from which it began. The calculation leaves out thermal and zero-point expansion."]}, "run_times": {"this_property": ["Our DFT code, r²SCAN+rVV10 single point with density of states (50 atoms, 48 k-points, 432-point k-mesh for the density of states): 2.0 min on 16 vCPUs (AMD EPYC)."]}}